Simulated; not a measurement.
{"formula": "Rh2CuSn", "space_group": "Fm-3m", "property": "relaxed structure and ground state", "method": {"name": "SCAN", "program": "VASP 6.6.1", "in_general": "The crystal is relaxed with density functional theory in VASP, a plane-wave PAW code, using SCAN, a meta-GGA functional, with spin. DFT starts from a learned potential's guess (PET-MAD or PET-OMat) where that lies near the starting structure, and from the starting structure too where the guess goes far. A few collinear magnetic orders are tried wherever a moment survives, and the relaxation keeps the starting symmetry unless such an order lowers it. All this is at 0 K, for perfectly ordered crystals, without zero-point energy, spin–orbit coupling, a Hubbard U or long-range dispersion forces. VASP gives the energies, forces and stresses, and our own optimiser moves the atoms and the cell, with the stress corrected for the finite cutoff."}, "structure": {"cell": {"a": 6.137}, "sites": [["Rh", "8c", 0.25, 0.25, 0.25], ["Cu", "4a", 0, 0, 0], ["Sn", "4b", 0.5, 0.5, 0.5]], "relaxed_in": "SCAN", "starting_structure": "a measured one from the Crystallography Open Database", "before_relaxation": {"space_group": "Fm-3m", "cell": {"a": 6.146}, "sites": [["Rh", "8c", 0.25, 0.25, 0.25], ["Cu", "4a", 0, 0, 0], ["Sn", "4b", 0.5, 0.5, 0.5]]}}, "values": {"volume_Å3_per_atom": 14.45, "density_g_per_cm3": 11.15, "formation_energy_eV_per_atom": -0.341, "band_gap_eV": 0.0, "magnetic_order": "none"}, "measured": ["Measured at an unlisted temperature: a = 6.146 Å (Suits, Solid State Communications 18, 423, 1976; COD 1525353). The relaxed volume is 0.4% smaller."], "notes_on_the_results": {"notes": ["Relaxed Rh₂CuSn: space group Fm-3m, 4 atoms in the primitive cell, 14.45 Å³ per atom, 11.15 g/cm³", "Neighbours: Rh has 4 Sn at 2.66 Å, 4 Cu at 2.66 Å and 6 Rh at 3.07 Å. Cu has 8 Rh at 2.66 Å and 6 Sn at 3.07 Å. Sn has 8 Rh at 2.66 Å and 6 Cu at 3.07 Å.", "Formation energy: −0.341 eV per atom, from fcc Rh (space group Fm-3m), fcc Cu (space group Fm-3m) and grey Sn (space group Fd-3m).", "Magnetism: no moments. No lower state came from starting with parallel spins.", "Band gap (SCAN): none, so it is a metal. The density of states at the Fermi level, averaged over about 0.1 eV, is 0.39 per eV per atom."]}, "run_times": {"this_calculation": ["VASP, SCAN single point, 3 runs (4 atoms, light settings): from 85 s (432 k-points) to 2.4 min (432 k-points, spin-polarised) on 4 vCPUs (AMD EPYC), summing to 5.7 min.", "The learned potential PET-OMat, finite-difference Hessian to precondition DFT's relaxation, 2 runs (4 atoms): 8 to 9 s each on 4 vCPUs.", "VASP, SCAN relaxation (4 atoms, 7×7×7 k-mesh, 3 steps): 5.4 min on 4 vCPUs (AMD EPYC).", "VASP, SCAN relaxation (4 atoms, 12×12×12 k-mesh, 3 steps): 6.6 min on 16 vCPUs (AMD EPYC).", "VASP, SCAN single point with band energies (4 atoms, 9×9×9 k-mesh, bands at 72 k-points): 4.8 min on 4 vCPUs (AMD EPYC).", "Together these used 2.8 vCPU-hours."]}}